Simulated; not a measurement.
{"material": "HfO2 with Si on 12.5% of the cation sites, with the dopants filling adjacent cation planes in turn, normal to the polar phase's a axis, stress-free", "series": ["HfO2 with 4 Si on cation sites, in a cell of 32 formula units, stress-free: the dopants' arrangement changes", "HfO2 with 4 X on cation sites, in a cell of 32 formula units, with the dopants filling adjacent cation planes in turn, normal to the polar phase's a axis, stress-free: the element X changes"], "method": "Plane-wave PAW DFT in our DFT code, with static nuclei, in a neutral periodic cell of 32 formula units, Hf28Si4O64. Structures were searched with the learned potential PET-MAD, which also proposed the steps, and relaxed on r²SCAN+rVV10's forces at the k-point (¼, ¼, ¼). Values in r²SCAN, PBEsol and LDA are each relaxed again in that functional, on its own lattice, and HSE06's are single points on the r²SCAN+rVV10 structures. Energies, gaps and charges are taken on four k-points that include Γ, after a search for lower electronic states, which also tries spin in the main method, and in the others if the gap is narrow. A gap is between the last filled and the first empty level there, a defect's included. The smooth cutoff is centred at 570 eV, or 510 eV in HSE06. The cell's edges are free and its angles held, but for the monoclinic phase's own. The polar phase's long axis is a, its polar and spacer layers alternate along b, and its polar axis is c. Space groups are those of the pure oxides. Each phase was tested for a plateau by relaxing its atoms further, towards 0.001 eV/Å, and then its cell if they moved, and any fall of over 0.5 meV per formula unit was kept. Coordinations are Hoppe's effective ones, with their weighted bond lengths. The search for the tetragonal phase leans against forms in which Hf and Zr lose their eighth bond, and of two searches for a sevenfold phase, one that keeps it whole is preferred to one that half collapses. Two cells' levels are lined up by the mean electrostatic potential at their O atoms. There is no vibrational, surface or interface energy.", "known_errors": ["The checks against measurements give mean differences, for r²SCAN+rVV10 unless another method is named. Our marks were set beforehand. A value's is in brackets, and changes between compositions or stresses have to be within 50% of their size, with 80% going the right way.", "The polar phase's lattice constants, against measured ones of HfO2 with Ce, Y or Zr and of ZrO2: 0.6% off on 16 values (mark 1%). This met our marks.", "The HSE06 gap, against a film of Hf0.5Zr0.5O2: 6% too high on 1 value (mark 10%). This met our marks.", "The tetragonal phase's energy over the monoclinic's at 0 K, against the heats of that change in hot HfO2 and ZrO2: 28% too high on 2 values (mark 30%); the change is 98% off. This missed our marks.", "Whether the dopants with which one lab found a high remanent polarisation (Y, La, Sr, Ba, Nd, Sm and Er) favour polar over monoclinic HfO2, at 6.25%, more than those with a low one (Al, Ga, In, Mg, Co and Ni): 42 of 42 pairs go the right way. This met our marks. The order within either group wasn't tested.", "Which way HfO2's phases move with more Y, Sr, Ba, Mg or Ce, against experiment: 5 of 6 go the right way. This met our marks. The wrong one is Mg's.", "Other dopants weren't checked, nor the effects of vacancies or strain.", "VASP's r²SCAN+rVV10 differs by 6% on 23 energies (of 36 meV per formula unit on average).", "In undoped crystals, on 33 energies (of 47 meV per formula unit on average), the differences from the RPA are 6% for r²SCAN+rVV10, 33% for r²SCAN, 13% for PBEsol, 35% for LDA and 50% for HSE06.", "A doped cell's stress-free phases are searched twice, the second time harder. So a lower form may remain.", "Another quasi-random arrangement of the dopants changed 84 energies between phases by 24% on average, and 28 meV per formula unit at most."], "doubts": ["Some of these results are doubtful; see the notes after them."], "energy_over_the_polar_phase_meV_per_formula_unit": {"monoclinic (P2₁/c)": {"r²SCAN+rVV10": -19.4, "r²SCAN": -38.8, "PBEsol": -29.0, "LDA": -15.1, "HSE06": -47.6, "methods_agree_on_the_sign": "yes"}, "antipolar orthorhombic (Pbca)": {"r²SCAN+rVV10": 47.1, "r²SCAN": 50.2, "HSE06": 53.6, "methods_agree_on_the_sign": "yes among these, but there is no value in PBEsol and LDA"}, "tetragonal (P4₂/nmc)": {"r²SCAN+rVV10": -27.6, "r²SCAN": -34.0, "PBEsol": -15.4, "LDA": -13.6, "HSE06": -36.8, "methods_agree_on_the_sign": "yes"}, "non-polar orthorhombic (Pbcn)": {"r²SCAN+rVV10": 25.1, "r²SCAN": -8.5, "PBEsol": 23.8, "HSE06": -24.9, "methods_agree_on_the_sign": "no among these, but there is no value in LDA"}}, "lowest_of_these": {"r²SCAN+rVV10": "tetragonal", "r²SCAN": "monoclinic", "PBEsol": "monoclinic", "LDA": "monoclinic or tetragonal (within 2 meV)", "HSE06": "monoclinic"}, "phases": {"polar orthorhombic (Pca2₁)": {"search": "PET-MAD relaxed 99 starts, of which 80 kept this phase, and r²SCAN+rVV10 refined 6.", "r²SCAN+rVV10": {"a_b_c_A": [5.177, 4.972, 5.021], "volume_per_cation_site_A3": 32.31, "by_element": {"Si": {"coordination": 5.1, "bond_A": 1.775, "bader_charge_e": 3.29}, "Hf": {"coordination": 6.6, "bond_A": 2.122, "bader_charge_e": 2.73}, "O": {"coordination": 2.9, "bond_A": 2.042, "bader_charge_e": -1.4}}, "mean_anion_shifts_from_fluorite_A": {"tetragonal_along_a": 0.35, "polar_along_c": 0.197, "antipolar_along_c": 0.32}, "rms_shift_from_the_pure_phase_A": 0.24}, "r²SCAN": {"a_b_c_A": [5.194, 4.983, 5.036]}, "PBEsol": {"a_b_c_A": [5.175, 4.974, 5.02]}, "LDA": {"a_b_c_A": [5.127, 4.934, 4.976]}, "gap_eV": {"r²SCAN+rVV10": 4.55, "r²SCAN": 4.55, "PBEsol": 3.97, "LDA": 3.96, "HSE06": 5.74}}, "monoclinic (P2₁/c)": {"search": "PET-MAD relaxed 59 starts, of which 59 kept this phase, and r²SCAN+rVV10 refined 4.", "r²SCAN+rVV10": {"a_b_c_A": [5.283, 5.109, 5.057], "angles_deg": [90.0, 90.0, 99.5], "volume_per_cation_site_A3": 33.66, "by_element": {"Si": {"coordination": 4.6, "bond_A": 1.729, "bader_charge_e": 3.3}, "Hf": {"coordination": 6.4, "bond_A": 2.111, "bader_charge_e": 2.72}, "O": {"coordination": 2.9, "bond_A": 2.028, "bader_charge_e": -1.4}}}, "r²SCAN": {"a_b_c_A": [5.298, 5.122, 5.073], "angles_deg": [90.0, 90.0, 99.6]}, "PBEsol": {"a_b_c_A": [5.277, 5.104, 5.071], "angles_deg": [90.0, 90.0, 99.7]}, "LDA": {"a_b_c_A": [5.226, 5.058, 5.029], "angles_deg": [90.0, 90.0, 99.7]}, "gap_eV": {"r²SCAN+rVV10": 4.31, "r²SCAN": 4.32, "PBEsol": 3.72, "LDA": 3.67, "HSE06": 5.47}, "last_filled_and_first_empty_levels'_shifts_from_the_polar_phase_eV": {"HSE06": [0.17, -0.1]}}, "antipolar orthorhombic (Pbca)": {"search": "PET-MAD relaxed 59 starts, of which 53 kept this phase, and r²SCAN+rVV10 refined 3.", "r²SCAN+rVV10": {"a_b_c_A": [5.121, 4.975, 5.045], "volume_per_cation_site_A3": 32.13, "by_element": {"Si": {"coordination": 4.5, "bond_A": 1.736, "bader_charge_e": 3.29}, "Hf": {"coordination": 6.7, "bond_A": 2.128, "bader_charge_e": 2.73}, "O": {"coordination": 3.0, "bond_A": 2.04, "bader_charge_e": -1.4}}}, "r²SCAN": {"a_b_c_A": [5.131, 4.991, 5.063]}, "gap_eV": {"r²SCAN+rVV10": 4.28, "r²SCAN": 4.29, "HSE06": 5.46}, "last_filled_and_first_empty_levels'_shifts_from_the_polar_phase_eV": {"HSE06": [0.09, -0.19]}}, "tetragonal (P4₂/nmc)": {"search": "PET-MAD relaxed 83 starts, of which 73 kept this phase, and r²SCAN+rVV10 refined 4.", "r²SCAN+rVV10": {"a_b_c_A": [5.124, 5.069, 5.041], "volume_per_cation_site_A3": 32.73, "by_element": {"Si": {"coordination": 4.0, "bond_A": 1.657, "bader_charge_e": 3.31}, "Hf": {"coordination": 6.6, "bond_A": 2.13, "bader_charge_e": 2.74}, "O": {"coordination": 2.8, "bond_A": 2.009, "bader_charge_e": -1.4}}, "rms_shift_from_the_pure_phase_A": 0.42, "share_of_Hf_and_Zr_with_eight_bonds_of_those_that_vacancies_allow": 0.5}, "r²SCAN": {"a_b_c_A": [5.15, 5.081, 5.055]}, "PBEsol": {"a_b_c_A": [5.122, 5.071, 5.041]}, "LDA": {"a_b_c_A": [5.063, 5.029, 4.995]}, "gap_eV": {"r²SCAN+rVV10": 4.88, "r²SCAN": 4.86, "PBEsol": 4.34, "LDA": 4.35, "HSE06": 6.07}, "last_filled_and_first_empty_levels'_shifts_from_the_polar_phase_eV": {"HSE06": [-0.1, 0.23]}}, "non-polar orthorhombic (Pbcn)": {"search": "PET-MAD relaxed 75 starts, of which 75 kept this phase, and r²SCAN+rVV10 refined 7.", "r²SCAN+rVV10": {"a_b_c_A": [5.579, 4.821, 5.151], "volume_per_cation_site_A3": 34.64, "by_element": {"Si": {"coordination": 5.2, "bond_A": 1.782, "bader_charge_e": 3.31}, "Hf": {"coordination": 5.8, "bond_A": 2.077, "bader_charge_e": 2.74}, "O": {"coordination": 2.7, "bond_A": 2.014, "bader_charge_e": -1.4}}}, "r²SCAN": {"a_b_c_A": [5.627, 4.828, 5.175]}, "PBEsol": {"a_b_c_A": [5.584, 4.826, 5.149]}, "gap_eV": {"r²SCAN+rVV10": 4.76, "r²SCAN": 4.72, "PBEsol": 4.18, "HSE06": 5.91}, "last_filled_and_first_empty_levels'_shifts_from_the_polar_phase_eV": {"HSE06": [-0.08, 0.1]}}}, "r²SCAN+rVV10_structure_of_the_polar_phase": {"cell_A": [[10.354, 0.0, 0.0], [0.0, 9.943, 0.0], [0.0, 0.0, 10.042]], "fractional_positions": {"Si": "0.0216 0.9787 0.0290; 0.0265 0.9647 0.5394; 0.9800 0.2753 0.2755; 0.9612 0.7534 0.7770", "Hf": "0.9870 0.2309 0.7259; 0.0103 0.5113 0.9915; 0.0235 0.5204 0.5086; 0.9804 0.7355 0.2531; 0.2191 0.0204 0.2446; 0.2317 0.0070 0.7531; 0.2579 0.2415 0.9903; 0.2594 0.2426 0.4893; 0.2324 0.5065 0.2456; 0.2387 0.5071 0.7460; 0.2586 0.7483 0.9981; 0.2692 0.7465 0.4955; 0.5143 0.0150 0.9968; 0.5165 0.0123 0.4924; 0.4828 0.2419 0.2437; 0.4846 0.2410 0.7416; 0.5130 0.5073 0.9966; 0.5214 0.5076 0.4971; 0.4829 0.7428 0.2462; 0.4869 0.7430 0.7504; 0.7425 0.0128 0.2390; 0.7331 0.0097 0.7433; 0.7818 0.2346 0.9915; 0.7724 0.2350 0.4816; 0.7362 0.5060 0.2480; 0.7445 0.5000 0.7542; 0.7581 0.7504 0.0049; 0.7715 0.7508 0.5102", "O": "0.1238 0.1120 0.0822; 0.1142 0.1830 0.3312; 0.1238 0.1071 0.5980; 0.1358 0.1740 0.8394; 0.0641 0.3928 0.1827; 0.1879 0.4183 0.4257; 0.0770 0.3997 0.6671; 0.1815 0.4257 0.9336; 0.1268 0.6410 0.1190; 0.1187 0.6534 0.3711; 0.1617 0.6284 0.6106; 0.0938 0.6619 0.8536; 0.0591 0.9015 0.1732; 0.1640 0.9230 0.4401; 0.0557 0.8796 0.6860; 0.1636 0.9214 0.9349; 0.3773 0.1088 0.1207; 0.3604 0.1048 0.3689; 0.3823 0.1049 0.6198; 0.3681 0.1028 0.8708; 0.3179 0.3430 0.1705; 0.4341 0.3374 0.4246; 0.3194 0.3413 0.6672; 0.4281 0.3427 0.9180; 0.3804 0.6097 0.1200; 0.3685 0.6049 0.3712; 0.4000 0.6105 0.6228; 0.3598 0.6127 0.8729; 0.3083 0.8439 0.1812; 0.4338 0.8442 0.4235; 0.3167 0.8415 0.6782; 0.4244 0.8463 0.9272; 0.6373 0.1495 0.1169; 0.6175 0.1425 0.3650; 0.6389 0.1468 0.6152; 0.6167 0.1453 0.8679; 0.5710 0.4100 0.1757; 0.6850 0.4038 0.4194; 0.5742 0.4089 0.6790; 0.6858 0.4084 0.9306; 0.6316 0.6440 0.1246; 0.6193 0.6469 0.3745; 0.6518 0.6363 0.6266; 0.6132 0.6432 0.8762; 0.5679 0.9118 0.1731; 0.6928 0.9174 0.4279; 0.5715 0.9044 0.6657; 0.6774 0.9113 0.9225; 0.8841 0.0639 0.0783; 0.8735 0.1420 0.3261; 0.8964 0.0774 0.5882; 0.8621 0.1226 0.8401; 0.8390 0.3316 0.1737; 0.9389 0.3538 0.4164; 0.8261 0.3447 0.6514; 0.9275 0.3557 0.8993; 0.8816 0.6002 0.1280; 0.8664 0.6130 0.3863; 0.9163 0.6307 0.6449; 0.8637 0.6301 0.8763; 0.8123 0.8305 0.1897; 0.9387 0.8580 0.4458; 0.8227 0.8330 0.7072; 0.9384 0.8554 0.9354"}}, "notes_on_the_results": {"doubts": ["In PBEsol, the antipolar phase distorted past our own limits for counting it as that phase. It ended 0.26 Å rms from the pure antipolar phase, with 3 atoms over 0.7 Å from its sites, and 9% of the way to the polar phase.", "In LDA, the antipolar phase distorted past our own limits for counting it as that phase. It ended 0.26 Å rms from the pure antipolar phase, with 3 atoms over 0.7 Å from its sites, and 9% of the way to the polar phase.", "The cell that is listed as tetragonal is so only on average. It has distorted with the cell's own period, and only 50% of the Hf and Zr that could have eight bonds keep them. An undistorted tetragonal phase would lie higher.", "In LDA, the Pbcn phase relaxed to a structure nearer to the polar phase. It ended 0.25 Å rms from the pure polar phase, with 2 atoms over 0.7 Å from its sites, and 22% of the way to the Pbcn phase."]}, "run_times": ["one phase's search with PET-MAD, and its r²SCAN+rVV10 relaxations in our DFT code, 10 runs (96 atoms): 313 to 1,080 s each on 8 vCPUs (AMD EPYC, Intel Xeon).", "tighter r²SCAN+rVV10 relaxations of the phases in our DFT code, 5 runs (96 atoms): 73 to 290 s each on 8 vCPUs (AMD EPYC, Intel Xeon).", "r²SCAN+rVV10 single points in our DFT code, with a search for lower electronic states and Bader charges (96 atoms): 804 s on 16 vCPUs (Intel Xeon).", "the phases, bands and saddle relaxed again in r²SCAN, in our DFT code, with steps from PET-MAD (96 atoms): 848 s on 8 vCPUs (AMD EPYC).", "tighter r²SCAN relaxations of the phases in our DFT code (96 atoms): 262 s on 8 vCPUs (AMD EPYC).", "r²SCAN single points in our DFT code, with a search for lower electronic states (96 atoms): 297 s on 16 vCPUs (AMD EPYC).", "the phases, bands and saddle relaxed again in PBEsol, in our DFT code, with steps from PET-MAD (96 atoms): 1,044 s on 8 vCPUs (Intel Xeon).", "tighter PBEsol relaxations of the phases in our DFT code (96 atoms): 238 s on 8 vCPUs (Intel Xeon).", "PBEsol single points in our DFT code, with a search for lower electronic states (96 atoms): 140 s on 16 vCPUs (Intel Xeon).", "the phases, bands and saddle relaxed again in LDA, in our DFT code, with steps from PET-MAD (96 atoms): 3,595 s on 8 vCPUs (AMD EPYC).", "tighter LDA relaxations of the phases in our DFT code (96 atoms): 497 s on 8 vCPUs (Intel Xeon).", "LDA single points in our DFT code, with a search for lower electronic states (96 atoms): 58 s on 16 vCPUs (Intel Xeon).", "HSE06 single points in our DFT code, with a search for lower electronic states (96 atoms): 2,245 s on 16 vCPUs (AMD EPYC).", "HSE06 single points in our DFT code, with a search for lower electronic states, 2 runs (96 atoms): 14 to 85 s each on one H100."]}